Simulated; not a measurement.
{"formula": "CaTiSb3", "space_group": "Pbcm", "property": "relaxed structure and formation energy", "method": {"name": "r²SCAN+rVV10", "program": "dft", "known_error": "On compounds with a large volume per atom in our tests, it missed measured formation enthalpies by 0.06 eV per atom and volumes by 1.7% on average. Its competing phases and elements may have used any of our builds. Put on one zero, their energies agreed within 0.13 meV per atom in nine of ten, but about one magnetic run in fifty ended in another state."}, "notes": ["A learned potential took the relaxation's first steps, and DFT finished it. No distortion of lower symmetry was looked for, except any that an order of spins or orbitals brings, so the crystal may be unstable against one.", "The values with spin–orbit coupling rest on a further run, with no atom moved and the spins started along c. All the others leave it out.", "The hull is built from a list of measured and predicted phases of these elements, in the same method. Most of those were relaxed by a learned potential and then loosely by DFT, which in a few left the potential's cell as it was.", "In our tests the cohesive energies of 22 transition metals missed by 0.4 eV per atom on average, and a compound carries its elements' errors in proportion.", "The states at the Fermi level are averaged over about 0.1 eV.", "A label such as Sb1 counts that element's sites, in the structure's order.", "Our list of phases has no other structure of this formula, so none was compared."], "caution": "Some of these results are doubtful; see the notes after them.", "structure": {"cell": {"a": 13.475, "b": 6.15, "c": 6.207}, "sites": [["Ca", "4d", 0.1854, 0.0097, 0.25], ["Ti", "4c", 0.5895, 0.25, 0], ["Sb", "4c", 0.9966, 0.25, 0], ["Sb", "4d", 0.2815, 0.4991, 0.25], ["Sb", "4d", 0.427, 0.1204, 0.25]], "relaxed_in": "r²SCAN+rVV10", "before_relaxation": {"source": "a calculated one from the Alexandria database", "space_group": "Pbcm", "cell": {"a": 13.55, "b": 6.209, "c": 6.263}, "sites": [["Ca", "4d", 0.187, 0.0102, 0.25], ["Ti", "4c", 0.5902, 0.25, 0], ["Sb", "4c", 0.9959, 0.25, 0], ["Sb", "4d", 0.2814, 0.4988, 0.25], ["Sb", "4d", 0.4284, 0.1197, 0.25]]}}, "values": {"formation_energy_eV_per_atom": -0.673, "energy_above_hull_meV_per_atom": 34, "cohesive_energy_eV_per_atom": 3.78, "band_gap_eV": 0.0, "states_at_fermi_level_per_eV_per_atom": 0.6, "unenhanced_sommerfeld_coefficient_mJ_per_K2_per_mol_of_atoms": 1.41, "density_g_per_cm3": 5.85, "volume_Å3_per_atom": 25.72, "magnetic_order": "ferromagnetic", "kind_of_order_is_decided_in_this_method": false, "net_moment_μB_per_formula_unit": 0.2, "formation_energy_with_spin_orbit_eV_per_atom": -0.674, "band_gap_with_spin_orbit_eV": 0.0, "states_at_fermi_level_with_spin_orbit_per_eV_per_atom": 0.62, "dimensions_of_bonding": 3, "is_polar": false, "nearest_neighbours_Å": {"Ti–Sb": 2.76, "Sb–Sb": 3.05, "Ca–Sb": 3.28}, "neighbours": {"Ca": "9 Sb at 3.28 to 3.40 Å", "Ti": "6 Sb (2 at 2.76, 2 at 2.79 and 2 at 2.80 Å) and 2 Ti at 3.10 Å", "Sb1": "4 Sb (2 at 3.08 and 2 at 3.10 Å) and 4 Ca (2 at 3.31 and 2 at 3.33 Å)", "Sb2": "2 Ti at 2.79 Å, 1 Sb at 3.05 Å and 4 Ca (1 at 3.28, 2 at 3.36 and 1 at 3.40 Å)", "Sb3": "4 Ti (2 at 2.76 and 2 at 2.80 Å), 1 Sb at 3.05 Å and 1 Ca at 3.33 Å"}, "shortest_distances_of_other_pairs_Å": {"Ca–Ti": 3.76}, "lowest_mixture_of_other_formulas": [{"formula": "TiSb2", "space_group": "I4/mcm", "share_of_atoms": 0.6, "formation_energy_eV_per_atom": -0.451, "structure_is_from": "the Materials Project"}, {"formula": "CaSb", "space_group": "P-62m", "share_of_atoms": 0.4, "formation_energy_eV_per_atom": -1.09, "structure_is_by_analogy": true}], "energy_above_that_mixture_meV_per_atom": 34}, "notes_on_the_results": {"notes": ["The formation energy is relative to fcc Ca, ω-Ti (lower in r²SCAN+rVV10 than its usual form) and rhombohedral Sb.", "The magnetic order is undecided, since the lowest states are too close to rank with confidence. DFT often gives a metal weak moments that the real one lacks, so this one's may not be real."]}, "run_times": {"relaxation_and_ground_state": ["The learned potential PET-MAD, first guess at the structure, which DFT may not use (20 atoms): 14 s on 4 vCPUs (AMD EPYC).", "r²SCAN+rVV10 single point (20 atoms, 18 k-points, spin-polarised): 42 s on 4 vCPUs (Intel Xeon).", "r²SCAN+rVV10 single point, 21 runs: from 14 s (40 atoms, 32 k-points, spin-polarised, light settings) to 96 s (40 atoms, 98 k-points, spin-polarised) on 16 vCPUs, summing to 17 min.", "r²SCAN+rVV10 relaxation, 5 runs: from 51 s (20 atoms, 72 k-points, spin-polarised, 5 steps) to 4.4 min (40 atoms, 98 k-points, spin-polarised, 4 steps) on 16 vCPUs (Intel Xeon), summing to 10 min.", "r²SCAN+rVV10 single point with band energies (20 atoms, 196 k-points, bands at 120 k-points, spin-polarised): 1.8 min on 16 vCPUs (Intel Xeon).", "r²SCAN+rVV10 single point with density of states (20 atoms, 75 k-points, 600-point k-mesh for the density of states, spin-polarised): 50 s on 16 vCPUs (Intel Xeon).", "r²SCAN+rVV10+SOC single point with density of states (20 atoms, 75 k-points, 600-point k-mesh for the density of states): 5.2 min on 16 vCPUs (Intel Xeon).", "Together these used 9.4 vCPU-hours."]}}